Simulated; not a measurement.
{"formula": "Gd2Fe17", "space_group": "R-3m", "property": "relaxed structure and formation energy", "method": {"name": "r²SCAN", "program": "dft", "known_error": "On magnetic metals in our tests, it missed measured formation enthalpies by 0.08 eV per atom and volumes by 2% on average. Its competing phases and elements may have used any of our builds. Put on one zero, their energies agreed within 0.13 meV per atom in nine of ten, but about one magnetic run in fifty ended in another state."}, "notes": ["A learned potential took the relaxation's first steps, and DFT finished it. No distortion of lower symmetry was looked for, except any that an order of spins or orbitals brings, so the crystal may be unstable against one.", "The hull is built from a list of measured and predicted phases of these elements, in the same method. Most of those were relaxed by a learned potential and then loosely by DFT, which in a few left the potential's cell as it was.", "In our tests the cohesive energies of 22 transition metals missed by 0.4 eV per atom on average, and a compound carries its elements' errors in proportion.", "The states at the Fermi level are averaged over about 0.1 eV.", "A label such as Fe1 counts that element's sites, in the structure's order.", "r²SCAN puts the magnetic metals Cr, Fe and Co too low in energy beside many of their compounds, so one that has been made can seem unstable, most of all where that element is among its competing phases. In our tests, the formation energies of CoSb, Co₂P, Zr₂Co, HfCo₂, FeGe, FeSi and Cr₃Si lay about 0.1 to 0.2 eV per atom above measured ones, but those of Pt's alloys with Cr or Fe (CrPt₃, FePt, FePt₃ and Fe₃Pt) lay about as far below.", "r²SCAN can give a metal moments that are too large, or that the real one lacks, and can choose the wrong order."], "structure": {"cell": {"a": 8.582, "c": 12.369}, "sites": [["Gd", "6c", 0, 0, 0.3402], ["Fe", "6c", 0, 0, 0.0966], ["Fe", "9d", 0.5, 0, 0.5], ["Fe", "18f", 0.2918, 0, 0], ["Fe", "18h", 0.166, 0.834, 0.1783]], "relaxed_in": "r²SCAN", "before_relaxation": {"source": "a measured one from the Crystallography Open Database", "space_group": "R-3m", "cell": {"a": 8.54, "c": 12.428}, "sites": [["Gd", "6c", 0, 0, 0.333], ["Fe", "6c", 0, 0, 0.096], ["Fe", "9d", 0.5, 0, 0.5], ["Fe", "18f", 0.286, 0, 0], ["Fe", "18h", 0.1667, 0.8333, 0.1853]]}}, "values": {"formation_energy_eV_per_atom": 0.002, "energy_above_hull_meV_per_atom": 5, "cohesive_energy_eV_per_atom": 4.6, "band_gap_eV": 0.0, "states_at_fermi_level_per_eV_per_atom": 0.47, "unenhanced_sommerfeld_coefficient_mJ_per_K2_per_mol_of_atoms": 1.12, "density_g_per_cm3": 7.98, "volume_Å3_per_atom": 13.84, "magnetic_order": "ferrimagnetic", "kind_of_order_is_decided_in_this_method": true, "net_moment_μB_per_formula_unit": 28.88, "dimensions_of_bonding": 3, "is_polar": false, "nearest_neighbours_Å": {"Fe–Fe": 2.39, "Gd–Fe": 3.01}, "neighbours": {"Gd": "19 Fe at 3.01 to 3.28 Å", "Fe1": "13 Fe at 2.39 to 2.77 Å and 1 Gd at 3.01 Å", "Fe2": "10 Fe (4 at 2.43, 4 at 2.48 and 2 at 2.62 Å) and 2 Gd at 3.28 Å [icosahedron]", "Fe3": "10 Fe at 2.43 to 2.77 Å and 2 Gd at 3.06 Å [distorted icosahedron]", "Fe4": "9 Fe at 2.48 to 2.67 Å and 3 Gd (1 at 3.09, 1 at 3.18 and 1 at 3.27 Å) [distorted icosahedron]"}, "shortest_distances_of_other_pairs_Å": {"Gd–Gd": 3.95}, "lowest_mixture_of_other_formulas": [{"formula": "Fe", "share_of_atoms": 0.579}, {"formula": "GdFe3", "space_group": "P6_3/mmc", "share_of_atoms": 0.421, "formation_energy_eV_per_atom": -0.007, "structure_is_by_analogy": true}], "energy_above_that_mixture_meV_per_atom": 5}, "measured": ["Measured at an unlisted temperature: a = 8.540 Å and c = 12.428 Å (Givord and Lemaire, Journal of the Less-Common Metals 21, 463, 1970; COD 1524423). The relaxed volume is 0.5% larger. In the measured cell, the relaxed fractional coordinates put every atom within 0.09 Å of its measured place.", "The measured enthalpy of formation is −0.0238 eV per atom, at 298 K, by solution calorimetry, taken here to be of the form with space group R-3m (quoted by Konar et al., Journal of Phase Equilibria and Diffusion, 2017).", "A measured enthalpy of formation is usually for about 298 K, and from the elements in their standard states. It includes zero-point motion and the heat that the compound and its elements take up from 0 K, which a calculated formation energy leaves out.", "Measured: density 8.024 g/cm³ (Th2Zn17 type, X-ray density).", "Measured: density 8.023 g/cm³ (Th2Zn17 type, X-ray density).", "Measured: formation enthalpy -43.7 kJ/mol (298 K, solution calorimetry in molten Al).", "Measured: formation enthalpy -43.6 kJ/mol (at 298 K, by solution calorimetry).", "Measured: saturation moment per atom 1.21 μB (Th2Zn17 type, 4.2 K).", "Measured: volume 13.77 Å³/atom (diffraction)."], "notes_on_the_results": {"notes": ["The formation energy is relative to ferromagnetic hcp Gd and ferromagnetic bcc Fe.", "Another structure of this formula, a measured one (COD 1524422) in space group P6_3/mmc, lies 1 meV per atom above the crystal, which counts as a tie, and has nearly the same volume.", "The relaxed crystal is itself among the listed phases, one from the Materials Project, and the Materials Project or the COD lists a sample in its space group."]}, "run_times": {"relaxation_and_ground_state": ["r²SCAN single point, 2 runs (19 atoms, 50 k-points, spin-polarised): 21 to 25 s each on 4 vCPUs (AMD EPYC).", "r²SCAN single point, 84 runs (spin-polarised): from 12 s to 4.1 min (both of those: 19 atoms, 175 k-points, light settings) on 16 vCPUs, summing to 65 min.", "r²SCAN relaxation, 4 runs (19 atoms, 175 k-points, spin-polarised): from 30 s (5 steps) to 44 s (6 steps) on 16 vCPUs (AMD EPYC), summing to 2.4 min.", "r²SCAN single point with band energies (19 atoms, 400 k-points, bands at 98 k-points, spin-polarised): 56 s on 16 vCPUs (AMD EPYC).", "Together these used 18 vCPU-hours."]}}